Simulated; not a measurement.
{"formula": "Ga2Sn2S5", "space_group": "Pna2_1", "property": "relaxed structure and ground state", "method": {"name": "B3LYP", "program": "dft", "in_general": "The crystal is relaxed with density functional theory in a plane-wave PAW code, using B3LYP, a hybrid functional that was fitted to molecules, with a fifth of exact exchange, with spin. DFT starts from a learned potential's guess (PET-MAD or PET-OMat) where that lies near the starting structure, and from the starting structure too where the guess goes far. A few collinear magnetic orders are tried wherever a moment survives, and the relaxation keeps the starting symmetry unless such an order lowers it. All this is at 0 K, for perfectly ordered crystals, without zero-point energy, spin–orbit coupling, a Hubbard U or long-range dispersion forces. Here r²SCAN relaxes each crystal first and searches its magnetic orders. B3LYP then relaxes it again on a coarser k-mesh, and its energy is corrected to the usual mesh by the change that r²SCAN shows between the two. In HSE06, where we tested it, that leaves an error of about 2 meV per atom in an insulator, and up to 20 in a metal. Where both functionals give a crystal no moments and a gap of over 0.15 eV, and r²SCAN shows that the coarser mesh displaces its structure, that is corrected in the same way."}, "structure": {"cell": {"a": 13.03, "b": 6.581, "c": 11.226}, "sites": [["Ga", "4a", 0.185, 0.1683, 0], ["Ga", "4a", 0.2309, 0.6578, 0.1615], ["Sn", "4a", 0.0228, 0.4544, 0.527], ["Sn", "4a", 0.0294, 0.0384, 0.2943], ["S", "4a", 0.0146, 0.1538, 0.0611], ["S", "4a", 0.0635, 0.6558, 0.2337], ["S", "4a", 0.1748, 1.0072, 0.8137], ["S", "4a", 0.2119, 0.491, 0.6343], ["S", "4a", 0.2336, 0.4975, 0.9819]], "relaxed_in": "B3LYP", "starting_structure": "a measured one from the Crystallography Open Database", "before_relaxation": {"space_group": "Pna2_1", "cell": {"a": 12.41, "b": 6.22, "c": 10.88}, "sites": [["Ga", "4a", 0.1804, 0.145, 0], ["Ga", "4a", 0.2321, 0.6374, 0.1695], ["Sn", "4a", 0.0212, 0.4455, 0.527], ["Sn", "4a", 0.0452, 0.0508, 0.3004], ["S", "4a", 0.0031, 0.138, 0.0578], ["S", "4a", 0.0595, 0.6377, 0.246], ["S", "4a", 0.1711, 0.964, 0.8156], ["S", "4a", 0.2142, 0.4879, 0.6471], ["S", "4a", 0.2271, 0.4934, 0.9778]]}}, "values": {"volume_Å3_per_atom": 26.74, "density_g_per_cm3": 3.71, "formation_energy_eV_per_atom": -0.678, "band_gap_eV": 3.03, "least_direct_gap_eV": 3.15, "magnetic_order": "none"}, "measured": ["Measured at an unlisted temperature: a = 12.410 Å, b = 6.220 Å and c = 10.880 Å (Acta Crystallographica C 39, 814, 1983; COD 2020143). The relaxed volume is 14.6% larger. In the measured cell, the relaxed fractional coordinates put every atom within 0.28 Å of its measured place."], "notes_on_the_results": {"notes": ["Relaxed Ga₂Sn₂S₅: space group Pna2_1, 36 atoms in the primitive cell, 26.74 Å³ per atom, 3.71 g/cm³", "Neighbours: Ga1 and Ga2 have 4 S at 2.27 to 2.35 Å [GaS₄ tetrahedron, angles 101 to 116°]. Sn1 has 3 S (1 at 2.65, 1 at 2.68 and 1 at 2.75 Å) [SnS₃ trigonal pyramid]. Sn2 has 4 S (3 at 2.65 to 2.73 and 1 at 3.30 Å) [SnS₃ trigonal pyramid; 2 more S at 3.75 to 3.83 Å]. S1 has 1 Ga at 2.33 Å and 3 Sn (1 at 2.65, 1 at 2.73 and 1 at 3.30 Å). S2 has 1 Ga at 2.33 Å and 2 Sn at 2.65 and 2.68 Å. S3 and S4 have 2 Ga at 2.33 to 2.35 Å (112 to 116° apart) and 1 Sn at 2.69 to 2.75 Å. S5 has 2 Ga at 2.27 and 2.28 Å (111° apart). The shortest Ga–Sn distance is 3.69 Å, Ga–Ga 3.75 Å and Sn–Sn 3.79 Å.", "Formation energy: −0.678 eV per atom, from α-Ga (space group Cmce), grey Sn (space group Fd-3m) and orthorhombic S₈ (space group Fddd).", "Magnetism: no moments.", "r²SCAN had relaxed the crystal to 24.22 Å³ per atom.", "Band gap (B3LYP): 3.03 eV, indirect, from Γ to a point near k = (0.36, 0.32, 0.02). The least direct gap is 3.15 eV, at a point near k = (0, 0.25, 0). On this structure r²SCAN's gap is 2.19 eV, and its least direct gap is 2.32 eV. Here k is in the reciprocal axes of the conventional cell."]}, "run_times": {"this_calculation": ["The learned potential PET-MAD, first guess at the structure, which DFT may not use (36 atoms): 17 s on 4 vCPUs (AMD EPYC).", "r²SCAN single point, 3 runs (36 atoms): from 21 s (12 k-points, spin-polarised) to 25 s (54 k-points) on 16 vCPUs (AMD EPYC), summing to 68 s.", "r²SCAN single point (36 atoms, 12 k-points): 42 s on 4 vCPUs (Intel Xeon).", "r²SCAN relaxation (36 atoms, 12 k-points, 6 steps): 23 s on 16 vCPUs (AMD EPYC).", "B3LYP relaxation (36 atoms, 12 k-points, 8 steps): 2.9 min on 32 vCPUs (AMD EPYC).", "r²SCAN single point with band energies, 3 runs (36 atoms, 12 k-points): from 23 s (bands at 17 k-points) to 34 s (bands at 40 k-points) on 16 vCPUs, summing to 83 s.", "B3LYP single point with band energies (36 atoms, 8 k-points, bands at 2 k-points): 55 s on 32 vCPUs (AMD EPYC).", "Together these used 2.9 vCPU-hours."]}}